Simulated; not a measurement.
{"formula": "AuAlTe2", "space_group": "Pccm", "property": "Bader charges", "method": {"name": "r²SCAN+rVV10, with Bader's analysis of the density", "program": "our DFT code", "known_error": "In our tests on over 100 crystals, our DFT code's and VASP's mean charges of an element differed by 0.01 e in the median, and by about 0.3 e at most, in perchlorates, where our DFT code's match a calculation with all the electrons."}, "notes": ["A Bader charge is not an oxidation state: in a salt it's usually smaller, and in an alloy it also counts how the atoms share the space.", "Our own script averages the atoms' charges, and gives any maximum of the density on a bond between two like atoms of a non-metal or metalloid to those atoms.", "The values leave out spin–orbit coupling.", "The remaining notes are on the crystal's structure and ground state.", "Without spin–orbit coupling, a narrow gap in r²SCAN+rVV10 of a compound of Sb, Te, Hg or Tl can be too wide as well as too narrow.", "With spin–orbit coupling a gap in r²SCAN+rVV10 is usually too narrow, so it needn't be nearer the real one than the gap without."], "values": {"mean_charges_e": {"Au": -0.2, "Al": 1.97, "Te": -0.89}, "mean_basin_volumes_Å3": {"Au": 31.3, "Al": 8.4, "Te": 42.1}}, "structure": {"cell": {"a": 5.292, "b": 7.152, "c": 6.552}, "sites": [["Au", "2a", 0, 0, 0], ["Al", "2g", 0, 0.5, 0.25], ["Te", "4q", 0.2814, 0.2955, 0]], "relaxed_in": "r²SCAN+rVV10", "starting_structure": "a calculated one from the Alexandria database"}, "ground_state": {"method": "r²SCAN+rVV10", "program": "our DFT code", "energy_above_hull_meV_per_atom": 32, "magnetic_order": "none"}, "notes_on_the_results": {"notes": ["The remaining notes are on the crystal's structure and ground state.", "Another structure of this formula, one from OQMD in space group Ibam, lies 24 meV per atom below the crystal."]}, "run_times": {"this_property": ["Our DFT code, r²SCAN+rVV10 single point with Bader charges (8 atoms, 160 k-points): 24 s on 4 vCPUs (AMD EPYC)."]}}